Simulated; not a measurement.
{"formula": "NiRhTaO6", "space_group": "P4_2nm", "property": "altermagnetism and spin splitting", "method": {"name": "r²SCAN+U (U = 2.4 eV on Ni)", "program": "dft", "known_error": "Its classing of a given order agreed with a second analysis for all 137 antiferromagnets in our tests, so it is as sure as the calculated order and structure."}, "notes": ["In the calculated order, spins are parallel out to 3.05 Å, and opposed in half of the Ni–Rh pairs at 3.59 Å and in all of the Ni–Ni pairs at 4.61 Å. The real crystal's pattern can be another.", "The values leave out spin–orbit coupling.", "The remaining notes are on the crystal's structure and ground state.", "The magnetic orders were compared without spin–orbit coupling, which is strong on Rh, and can change which is lowest.", "r²SCAN+U can choose the wrong magnetic order, or give one to a crystal that really has none."], "caution": "The crystal's structure or ground state is in some doubt; see the notes after the results.", "values": {"is_altermagnet": false, "largest_spin_moment_within_a_sphere_μB": 1.61, "best_other_order_less_best_altermagnet_meV_per_magnetic_atom": -42}, "structure": {"cell": {"a": 4.615, "c": 9.118}, "sites": [["Ni", "2a", 0, 0, 0], ["Rh", "2a", 0, 0, 0.3345], ["Ta", "2a", 0, 0, 0.6662], ["O", "4c", 0.1942, 0.1942, 0.5011], ["O", "4c", 0.1971, 0.1971, 0.1715], ["O", "4c", 0.207, 0.207, 0.8279]], "relaxed_in": "r²SCAN+U (U = 2.4 eV on Ni)", "starting_structure": "a calculated one from the Alexandria database"}, "ground_state": {"method": "r²SCAN+U", "program": "dft", "energy_above_hull_meV_per_atom": 77, "magnetic_order": "antiferromagnetic"}, "notes_on_the_results": {"notes": ["It isn't an altermagnet, since a translation takes one spin's atoms to the other's, which makes the two spins' bands the same at every k-point. Of the orders that were searched, the best altermagnet lies 42 meV per Ni or Rh atom higher. That compares the best order of each sort on the structure and k-points of the search's rougher runs, and so leaves out what each gains by relaxing.", "The remaining notes are on the crystal's structure and ground state.", "The crystal has moments on Rh, which has no U, and in our tests on such compounds the gap in r²SCAN+U was typically a third of HSE06's."]}}